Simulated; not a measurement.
{"formula": "YScGa6", "space_group": "P-6m2", "property": "optical response and colour of a metal", "method": {"name": "r²SCAN", "program": "dft", "known_error": "In our tests on 21 metals, its reflectance near 633 nm missed the measured one by 4 percentage points in the median, but by 19 to 28 in copper, TiN and AuAl₂, and in an earlier test by 38 in VN."}, "notes": ["The spectrum is that of independent particles, without local fields or spin–orbit coupling. The free electrons' damping isn't calculated, but taken as 0.1 eV. The transitions between bands are smeared by 0.1 eV, and their lifetimes, which would smooth peaks and dips, are left out.", "A reflectance is a flat surface's at normal incidence, and the colour is that of its mirror reflection in daylight. They and ε are means over polarisations. The film is free-standing and has that mean ε, and the sunlight is AM1.5G. The sphere is far smaller than the wavelength, and a value for a range is a mean over photon energy.", "The lowest plasmon is taken as the first energy at which ε₁ rises through zero with an ε₂ under 2, or under 5 if that zero is sharp. The strongest peak of energy loss can lie far higher. Over 8 eV ε₁ often grazes zero, so the plasmon can be many eV wide, and another zero could have counted. Its energy hasn't been tested against measurement."], "caution": "The crystal's structure or ground state is in some doubt; see the notes after the results.", "values": {"unscreened_plasma_energy_of_free_electrons_eV": 4.55, "least_unscreened_plasma_energy_over_polarisations_eV": 3.69, "polarisation_of_plasmon_and_onset": "along c", "lowest_plasmon_eV": 14.33, "interband_onset_eV": null, "reflectance_percent": {"450 nm": 65, "550 nm": 67, "633 nm": 65, "650 nm": 64}, "permittivity_at_633_nm": {"ε1": -1.6, "ε2": 42}, "interband_ε2": {"0.5 eV": 66, "0.75 eV": 35, "1 eV": 40, "1.25 eV": 50, "1.5 eV": 47, "2 eV": 41, "3 eV": 20, "5 eV": 8.8}, "plasmonic_quality_−ε1/ε2_at_633_nm": 0.04, "colour_CIELAB": {"L*": 85, "a*": -2, "b*": 2, "C*": 3}, "sunlight_absorbed_by_an_opaque_piece_percent": 34, "daylight_through_a_10_nm_film_percent": 11, "width_of_hyperbolic_range_eV": 0.0, "absorption_of_a_small_sphere_in_water_um2_per_um3": {"400 to 700 nm": 9.2, "700 to 1350 nm": 3.0}, "mean_interband_ε2_from_800_to_2500_nm": 46}, "structure": {"cell": {"a": 6.137, "c": 4.469}, "sites": [["Y", "1a", 0, 0, 0], ["Sc", "1d", "1/3", "2/3", 0.5], ["Ga", "3j", 0.5139, 0.4861, 0], ["Ga", "3k", 0.812, 0.188, 0.5]], "relaxed_in": "r²SCAN", "starting_structure": "a calculated one from the Alexandria database"}, "ground_state": {"method": "r²SCAN", "program": "dft", "energy_above_hull_meV_per_atom": 44, "magnetic_order": "none"}, "notes_on_the_results": {"notes": ["The free electrons' plasma energy is 4.55 eV (3.7 across c and 5.9 along c). The plasmon is given for light polarised along c, where the crystal conducts best. That polarisation's ε₁ first rises through zero at 1.10 eV, but with an ε₂ of 36 that is too damped to count as a plasmon. The lowest zero that is sharp, or has little loss, is the plasmon at 14.33 eV.", "Up to 8 eV, the mean ε₂ of the transitions between bands has a local peak of 51 at 1.3 eV. For light polarised along c, the ε₂ of the transitions between bands is already over 1 at 0.3 eV, the lowest energy that is looked at, so no onset is given. A clear window, in which it stays under 1 just above the plasmon, is looked for only where the plasmon lies under 5 eV.", "At 633 nm, depending on the polarisation, it reflects 64% across c and 68% along c, a contrast of 4 points.", "The absorption of a small sphere of it in water has no strong, clear peak between 0.5 and 5 eV, but rises to 50 μm² per μm³ by 5 eV. The sphere's plasmon needs ε₁ near −3.5 and a small ε₂.", "From 0.59 eV to 1.09 eV, ε₁ is negative for one polarisation and positive for another, and that is the widest of several such stretches. But to count as hyperbolic it has to be larger in size than ε₂ in both, and no such range is 0.05 eV wide. Within that stretch it comes nearest at 0.87 eV, where ε is 28 + 39i across c and −26 + 36i along c.", "The remaining notes are on the crystal's structure and ground state.", "Another structure of this formula, one from Alexandria in space group P4/mmm, lies 12 meV per atom below the crystal."]}, "run_times": {"this_property": ["r²SCAN single point with independent-particle optics (8 atoms, 490 k-points, 104 bands, k·p interpolation between the k-points): 85 s on 4 vCPUs (Intel Xeon)."]}}